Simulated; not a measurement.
{"formula": "RuPdPt6", "space_group": "P4/mmm", "property": "Bader charges", "method": {"name": "r²SCAN, with Bader's analysis of the density", "program": "our DFT code", "known_error": "In our tests on over 100 crystals, our DFT code's and VASP's mean charges of an element differed by 0.01 e in the median, and by about 0.3 e at most, in perchlorates, where our DFT code's match a calculation with all the electrons."}, "notes": ["Sites are numbered by element in the order of the structure's list, and are given only where an element's atoms differ by 0.05 e or more.", "A Bader charge is not an oxidation state: in a salt it's usually smaller, and in an alloy it also counts how the atoms share the space.", "Our own script averages the atoms' charges, and gives any maximum of the density on a bond between two like atoms of a non-metal or metalloid to those atoms.", "Electrons between the atoms, as in an electride, count as an atom's unless the density has a maximum there.", "The values leave out spin–orbit coupling.", "The remaining notes are on the crystal's structure and ground state.", "The magnetic orders were compared without spin–orbit coupling, which is strong on Ru, and can change which is lowest.", "r²SCAN can give a metal moments that are too large, or that the real one lacks, and can choose the wrong order."], "structure": {"cell": {"a": 3.925, "c": 7.835}, "sites": [["Ru", "1a", 0, 0, 0], ["Pd", "1b", 0, 0, 0.5], ["Pt", "1c", 0.5, 0.5, 0], ["Pt", "1d", 0.5, 0.5, 0.5], ["Pt", "4i", 0, 0.5, 0.2456]], "relaxed_in": "r²SCAN", "starting_structure": "a calculated one from the Alexandria database"}, "values": {"mean_charges_e": {"Ru": 0.61, "Pd": 0.14, "Pt": -0.13}, "charges_of_unlike_sites_e": {"Pt1": -0.16, "Pt2": -0.09, "Pt3": -0.13}, "mean_basin_volumes_Å3": {"Ru": 13.0, "Pd": 13.7, "Pt": 15.7}}, "ground_state": {"method": "r²SCAN", "program": "our DFT code", "energy_above_hull_meV_per_atom": 7, "magnetic_order": "antiferromagnetic"}, "run_times": {"this_property": ["Our DFT code, r²SCAN single point with Bader charges (16 atoms, 400 k-points, spin-polarised): 51 s on 16 vCPUs (AMD EPYC)."]}}